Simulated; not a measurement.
{"formula": "Li2GeMoN4", "space_group": "I-4", "property": "effective masses", "method": {"name": "r²SCAN without spin–orbit coupling or phonons, as the bare bands' conductivity masses, averaged over each edge's carriers at 300 K", "program": "The DFT code and BoltzTraP2 26.3.1", "known_error": "In our tests against HSE06 with spin–orbit coupling, r²SCAN's mean masses were 8% off for the electrons of 12 semiconductors and 13% off for the holes of nine, which were mostly too light."}, "notes": ["A carrier's mass is the harmonic mean over directions.", "The distance to the next band is the least at one k-point, among the states within 0.1 eV of the edge.", "Coordinates of k are in the reciprocal axes of the conventional cell.", "The remaining notes are on the crystal's structure and ground state.", "The gap in r²SCAN is typically 20 to 30% too narrow, by our tests."], "values": {"electron_mass_mₑ": 0.65, "electron_masses_by_direction_mₑ": {"in the ab plane": 0.73, "along c": 0.54}, "electron_density_of_states_mass_mₑ": 0.64, "effective_density_of_conduction_states_at_300_K_per_cm3": 1.3e+19, "conduction_bottom_at": "zone-boundary point k = (0, 0, 1)", "distance_to_the_next_conduction_band_eV": 1.45, "hole_mass_mₑ": 2.3, "hole_masses_by_direction_mₑ": {"in the ab plane": 2.8, "along c": 1.6}, "hole_density_of_states_mass_mₑ": 7.0, "effective_density_of_valence_states_at_300_K_per_cm3": 4.6e+20, "valence_top_at": "near k = (0.05, 0.44, 0)", "distance_to_the_next_valence_band_eV": 0.04}, "structure": {"cell": {"a": 4.687, "c": 8.615}, "sites": [["Li", "2a", 0, 0, 0], ["Li", "2c", 0, 0.5, 0.25], ["Ge", "2b", 0, 0, 0.5], ["Mo", "2d", 0, 0.5, 0.75], ["N", "8g", 0.2023, 0.2475, 0.6262]], "relaxed_in": "r²SCAN", "starting_structure": "a calculated one from the Alexandria database"}, "ground_state": {"method": "r²SCAN", "program": "dft", "energy_above_hull_meV_per_atom": 65, "magnetic_order": "none"}, "run_times": {"this_property": ["r²SCAN single point with band energies, 4 runs (8 atoms, 5×5×5 k-mesh): from 7 s (bands at 1 k-point) to 15 s (bands at 276 k-points) on 4 vCPUs (Intel Xeon), summing to 44 s.", "r²SCAN single point with band energies, 2 runs (8 atoms, 5×5×5 k-mesh, bands at 320 k-points): 7 to 12 s each on 16 vCPUs (Intel Xeon).", "BoltzTraP2, band interpolation and Boltzmann transport (8 atoms, 4 bands, 599 irreducible k-points): 12 s on 4 vCPUs (AMD EPYC).", "Together these used 8.8 vCPU-minutes."]}}